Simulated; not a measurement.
{"formula": "TlCu(SO4)2", "space_group": "P-3", "property": "magnetic ordering temperature, exchange couplings and magnons", "method": {"name": "r²SCAN+U (U = 3 eV on Cu) fit to collinear orders' energies, with a classical Monte Carlo", "program": "The DFT code and UppASD 6.0.2", "known_error": "Our tests had too few crystals with such spins to give its error."}, "notes": ["These values belong to the calculated collinear order, which may well not be the real one, and another order would have others.", "The couplings are from the energies of collinear orders, with the relaxed crystal held. 6 runs were made, in cells of up to 24 atoms. The k-meshes have 54 to 75 points.", "Without a U, this fit gave KCuF₃ five times its measured temperature, so with spins on Cu its temperatures may be far too high.", "The model leaves out anisotropy, which can hold a collinear order against a small gain.", "The Curie–Weiss temperature is much rougher than an ordering temperature, and can have the wrong sign where couplings compete.", "A coupling's neighbours are the number of such pairs that an atom of its first site has, on average.", "With the same couplings, quantum spins S would have mean-field and Curie–Weiss temperatures (S + 1)/S times as large as these classical ones.", "With a U the couplings and magnons may still be too strong. Classical spins order too low, which can hide that in the temperature.", "The values leave out spin–orbit coupling.", "The remaining notes are on the crystal's structure and ground state.", "In our tests on ten oxides and oxychlorides of divalent Cu, the gap in r²SCAN with a U missed measured ones by 0.4 eV on average, and was from 1.0 too narrow to 0.4 too wide.", "r²SCAN+U can choose the wrong magnetic order, or give one to a crystal that really has none.", "Where Cu is beyond divalent, the gap and the moments can be false: r²SCAN with a U gave both to LaCuO₃, whose films are paramagnetic metals (Wang et al., arXiv:2504.07369, 2025)."], "caution": "Some of these results are doubtful; see the notes after them.", "structure": {"cell": {"a": 4.741, "c": 8.4}, "sites": [["Tl", "1a", 0, 0, 0], ["Cu", "1b", 0, 0, 0.5], ["S", "2d", "1/3", "2/3", 0.3014], ["O", "2d", "1/3", "2/3", 0.1271], ["O", "6g", 0.051, 0.3564, 0.3577]], "relaxed_in": "r²SCAN+U (U = 3 eV on Cu)", "starting_structure": "a calculated one, made by putting other elements into a structure from the Materials Project or the Crystallography Open Database and relaxing it with the learned potential PET-OMat"}, "values": {"curie_temperature_K": null, "mean_field_temperature_K": null, "curie_weiss_temperature_K": 69, "model_keeps_the_order": false, "magnon_bandwidth_meV": null, "mean_spins_with_what_they_induce_μB": {"Cu": 2.0}, "chief_couplings": [{"pair": "Cu–Cu", "distance_Å": 4.74, "neighbours": 6, "J_meV": 3.0}, {"pair": "Cu–Cu", "distance_Å": 8.4, "neighbours": 2, "J_meV": -0.06}]}, "ground_state": {"method": "r²SCAN+U", "program": "dft", "energy_above_hull_meV_per_atom": 80, "magnetic_order": "ferromagnetic", "kind_of_order_is_decided_in_this_method": false}, "notes_on_the_results": {"notes": ["They are fitted to E = −Σ J e·e over pairs of unit vectors, so a positive J favours parallel spins. There are 2 couplings, out to 8.4 Å, which take in those of longer bonds. The fit has no separate term for one bond within that reach, at 8.21 Å, so its coupling is either missing or taken in by others. The fit misses the energies by 0.03 meV per spin, where those energies span 12 meV per spin.", "All of one atom's couplings add up to: Cu +17.9 meV.", "Cooled in UppASD, the model ends in another collinear order, 0.11 meV per spin below this order. That gain is 1.2% of the cooled state's energy. In that state the Cu–Cu pairs at 8.40 Å that are parallel in this order have a mean cosine of −1.00.", "In a classical Monte Carlo (UppASD) the cooled state orders at 38 K, against 70 K in mean field. Since that state isn't the collinear order that was calculated, neither of its temperatures is given as a value. In one direction its order has next to no stiffness, since its layers or chains are hardly coupled or since couplings cancel, and a lone layer or chain of such spins never quite orders. So the Monte Carlo's figure is only an estimate: the temperature at which the order spreads across the finite sample that was simulated, or across one of its layers. Whether and where the real crystal orders would depend on its anisotropy and on quantum fluctuations, which are left out.", "The remaining notes are on the crystal's structure and ground state.", "The magnetic order is undecided, since the lowest states are too close to rank with confidence.", "The gap depends on the order: in r²SCAN+U and on the same k-points, another state, with opposed spins and no net moment, has a gap that is 0.09 eV wider."]}, "run_times": {"this_property": ["r²SCAN+U single point, 6 runs (24 atoms, spin-polarised): from 11 s (75 k-points) to 17 s (54 k-points) on 16 vCPUs (Intel Xeon), summing to 80 s.", "UppASD, classical Heisenberg Monte Carlo temperature scan with the model's ground state (1 spin and 4 couplings per cell, supercells of some thousands of spins): 34 s on 16 vCPUs (AMD EPYC).", "Together these used 30 vCPU-minutes."]}}